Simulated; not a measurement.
{"formula": "RbC4N5", "space_group": "P2_1/c", "property": "large polarons", "method": {"name": "r²SCAN, by Fröhlich's model and Feynman's solution of it, from the band masses, the Born charges and the vibrations at Γ", "program": "dft", "known_error": "In our tests on six simple semiconductors and halides, the electrons' coupling lay within 20% of the value that follows from measurements in five (listed by Devreese, arXiv:cond-mat/0004497) and was half of it in CuCl (whose measured phonon we took from memory), and holes, edges of d or f bands and compounds of Pb, Bi or Po weren't tested."}, "notes": ["Masses are in electron masses, at the polar phonons' energy from each band edge, and α is the Fröhlich coupling. The model leaves out short-range forces, which can trap a carrier whatever its α.", "Here k is in the reciprocal vectors of the cell that is given.", "The remaining notes are on the crystal's structure and ground state.", "The gap in r²SCAN is typically 20 to 30% too narrow, by our tests."], "caution": "Some of these results are doubtful; see the notes after them.", "values": {"electron_frohlich_coupling": 14.3, "electron_polaron_binding_meV": null, "electron_polaron_mass_m_e": null, "hole_frohlich_coupling": 17.8, "hole_polaron_binding_meV": null, "hole_polaron_mass_m_e": null, "mean_longitudinal_polar_phonon_meV": 17}, "structure": {"cell": {"a": 9.424, "b": 10.64, "c": 7.069, "beta": 102.88}, "sites": [["Rb", "4e", 0.1806, 0.1486, 0.4316], ["C", "4e", 0.1922, 0.5445, 0.4852], ["C", "4e", 0.1938, 0.6764, 0.4755], ["C", "4e", 0.3075, 0.7396, 0.0478], ["C", "4e", 0.4516, 0.7367, 0.6467], ["N", "4e", 0.0765, 0.7458, 0.3923], ["N", "4e", 0.1169, 0.6346, 0.9139], ["N", "4e", 0.192, 0.064, 0.9955], ["N", "4e", 0.2548, 0.6224, 0.0066], ["N", "4e", 0.4297, 0.2182, 0.7711]], "relaxed_in": "r²SCAN", "starting_structure": "a measured one from the Crystallography Open Database"}, "ground_state": {"method": "r²SCAN", "program": "dft", "energy_above_hull_meV_per_atom": 294, "magnetic_order": "none"}, "notes_on_the_results": {"notes": ["ε∞ is 2.40 and ε₀ is 3.96, and 1/ε∞ − 1/ε₀, as a mean over directions, is 0.169. The longitudinal polar modes that screen most lie between 10 and 29 meV.", "Electrons, at the zone-boundary point k = (0.5, 0, 0): the conductivity mass is 7.1, and α uses ⟨√m⟩² = 8.4. Summed over the polar modes, α is 14.26, and with a mean phonon of 17 meV the length √(ħ/2mω) is 5.2 Å. The polaron is bound by 407 meV, and its mass is 6600. With the band's anisotropy, the coupling adds to the polaron's mass, to first order, as α = 17.57 would in a round band. By direction and band, the masses run from about 3.8 to 45 or more, so one mass stands for them only roughly. The polaron's binding and mass count as no value, since so strongly coupled a carrier may well trap itself and hop, which a large polaron's model doesn't describe.", "Holes, at Γ: the conductivity mass is 12, and α uses ⟨√m⟩² = 12. Summed over the polar modes, α is 17.79, and with a mean phonon of 16 meV the length √(ħ/2mω) is 4.4 Å. The polaron is bound by 601 meV, and its mass is 22000. By direction and band, the masses run from about 6.6 to 22 or more, so one mass stands for them only roughly. The polaron's binding and mass count as no value, since so strongly coupled a carrier may well trap itself and hop, which a large polaron's model doesn't describe.", "Each band within 0.12 eV of an edge is calculated out to 0.4 Å⁻¹ from it, and interpolated smoothly between the calculated directions. The conductivity mass is from the carriers' mean squared speed in those bands, by Boltzmann's weights. Their kT is set to two fifths of the phonons' energy, so that a parabolic band's current would be carried at that energy.", "For the coupling and the range of masses, a band is taken as a parabola in each direction, which understates α and the polaron's mass where it flattens further out. Where it doesn't reach the phonons' energy, the parabola is fitted where it comes nearest to that, and is rough. In the coupling, a split-off band counts by its Boltzmann factor at 300 K, or is left out if it's over 0.04 eV away and flat in some direction. A polaron's mass is the conductivity mass times the factor that Feynman's whole solution gives for the ellipsoid that best fits its band."]}, "run_times": {"this_property": ["r²SCAN DFPT Γ-point phonons, permittivity and Born charges with their ground state (40 atoms, 20 k-points, further k-points of its own for the field's response): 2.6 min on 16 vCPUs (AMD EPYC).", "r²SCAN single point with band energies, 2 runs (40 atoms, 20 k-points, bands at 105 k-points): 38 to 71 s each on 16 vCPUs (Intel Xeon).", "Together these used 71 vCPU-minutes."]}}